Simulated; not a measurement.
{"formula": "Ba8SrAu4", "space_group": "C2/m", "property": "Mössbauer parameters", "of": {"nucleus": "197Au"}, "method": {"name": "r²SCAN", "program": "dft", "known_error": "Those of linear gold(I) were 11 to 38% too small, and those of square-planar gold(III) up to 1.9 mm/s off, most of all where the measured one is near zero. These runs use the DFT code's usual PAW data, as the ground state did."}, "notes": ["The hyperfine field rests on the calculated magnetic order, leaves out its orbital and dipolar parts, which can be as large, and isn't given as a value. It has hardly been tested at this nucleus, and may be several times off.", "Spin–orbit coupling is left out, which can move the gradients at and beside Au. In our tests it moved some heavy elements' by next to nothing, and Bi's in Bi₂Se₃ by over half.", "The gradients are those of the magnetic state, whose order, uneven filling of the orbitals or slight distortion can give a site a gradient or an asymmetry that the structure's symmetry forbids.", "Where the asymmetry is near 1, the signs and Vzz's axis say little.", "The line was fitted to shifts from −1.47 to +2.45 mm/s, so one outside that range may be further off."], "caution": "The crystal's structure or ground state is in some doubt; see the notes after the results.", "structure": {"cell": {"a": 23.032, "b": 4.744, "c": 15.747, "beta": 130.58}, "sites": [["Ba", "4i", 0.0404, 0, 0.7423], ["Ba", "4i", 0.2953, 0, 0.9305], ["Ba", "4i", 0.334, 0, 0.659], ["Ba", "4i", 0.3678, 0, 0.4079], ["Sr", "2a", 0, 0, 0], ["Au", "4i", 0.1458, 0, 0.4636], ["Au", "4i", 0.3334, 0, 0.1706]], "relaxed_in": "r²SCAN", "starting_structure": "a calculated one from the Alexandria database"}, "values": {"sites": {"Au1": {"isomer_shift_mm_per_s": null, "quadrupole_splitting_mm_per_s": -0.32, "Vzz_1e21_V_per_m2": -2.65, "asymmetry": 0.89, "Vzz_axis": "towards a neighbouring Ba", "contact_hyperfine_field_T": null}, "Au2": {"isomer_shift_mm_per_s": null, "quadrupole_splitting_mm_per_s": 0.41, "Vzz_1e21_V_per_m2": 3.82, "asymmetry": 0.35, "Vzz_axis": "at 54° to its shortest bond (to Ba)", "contact_hyperfine_field_T": null}}}, "ground_state": {"method": "r²SCAN", "program": "dft", "energy_above_hull_meV_per_atom": 20, "magnetic_order": "ferromagnetic", "kind_of_order_is_decided_in_this_method": false}, "notes_on_the_results": {"notes": ["The parameters are for atoms at rest. Velocities are for the γ ray of 77.3 keV. The splitting has the sign of eQVzz, for the ground level's tabulated quadrupole moment Q of +547 mb (Stone, IAEA, INDC(NDS)-0833, 2021). A site's number counts its element's sites in the structure's order.", "At Au1 the isomer shift comes out as +8.69 mm/s.", "At Au1 the calculation gives a contact hyperfine field of +12.7 T, counted as positive along the crystal's net spin moment.", "At Au2 the isomer shift comes out as +8.71 mm/s.", "At Au2 the calculation gives a contact hyperfine field of −1.6 T, counted as positive along the crystal's net spin moment.", "The isomer shift is against a source in Pt, from the density at the nucleus by a straight line that is fitted to the measured shifts of 12 sites. It misses those by nearly a fifth of their range, so the shift isn't given as a value.", "The remaining notes are on the crystal's structure and ground state.", "The magnetic order is undecided, since no order with opposed spins was tried. DFT often gives a metal weak moments that the real one lacks, so this one's may not be real."]}, "run_times": {"this_property": ["r²SCAN single point with electric field gradients (13 atoms, 320 k-points, spin-polarised): 7.1 min on 16 vCPUs (Intel Xeon).", "r²SCAN single point with electric field gradients on a coarser k-mesh as a check (13 atoms, 180 k-points, spin-polarised): 7.8 min on 16 vCPUs (Intel Xeon).", "Together these used 4.0 vCPU-hours."]}}